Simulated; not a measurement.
{"formula": "Tl(H2)(SH)", "space_group": "Pmc2_1", "property": "lattice thermal conductivity", "of": {"temperature_K": 300}, "method": {"name": "the phonons' Boltzmann equation by relaxation times, with three-phonon and isotope scattering, and wave-like tunnelling between branches, on forces from r²SCAN+rVV10", "program": "The DFT code and phono3py 4.13, with our own scripts for the force constants", "known_error": "In our tests near 300 K, some in PBEsol, crystals that were too anharmonic for this method or had imaginary modes came out at 0.3 to 4 times the measured value."}, "notes": ["The crystal is taken as perfectly ordered, and any mixing of its elements on one kind of site, as in a solid solution, would usually lower the conductivity, and greatly if their masses differ widely.", "Hydrogen's zero-point motion is large, and its effect on the force constants is left out.", "Wavevectors q are in the reciprocal axes of the conventional cell.", "The vibrations are calculated without spin–orbit coupling, which can shift them with such heavy atoms.", "The remaining notes are on the crystal's structure and ground state.", "The gap in r²SCAN+rVV10 is typically 20 to 30% too narrow, by our tests.", "With spin–orbit coupling a gap in r²SCAN+rVV10 is usually too narrow, so it needn't be nearer the real one than the gap without."], "caution": "Some of these results are doubtful; see the notes after them.", "values": {"conductivity_W_per_m_K": null}, "structure": {"cell": {"a": 4.031, "b": 6.631, "c": 7.175}, "sites": [["Tl", "2a", 0, 0.2176, 0], ["H", "2b", 0.5, 0.196, 0.4065], ["H", "2b", 0.5, 0.366, 0.6888], ["H", "2b", 0.5, 0.4763, 0.6669], ["S", "2b", 0.5, 0.0488, 0.2777]], "relaxed_in": "r²SCAN+rVV10", "starting_structure": "a calculated one from the Alexandria database"}, "ground_state": {"method": "r²SCAN+rVV10", "program": "dft", "energy_above_hull_meV_per_atom": 39, "magnetic_order": "none"}, "notes_on_the_results": {"notes": ["The conductivity isn't settled, since the fitted force constants give imaginary phonons, among them one of 5i cm⁻¹ at q = (0, 0, 1/4) (in the Brillouin zone of Pmc2_1), moving the atoms mostly along b, with 84% of its kinetic energy on Tl and 14% on S, which may be the fit's error or a real instability.", "With the imaginary modes simply left out, phono3py gives 3.5 W/(m K) at 300 K, as a mean over directions, with principal values from 0.36 to 8.2. That is by relaxation times and tunnelling, and without four-phonon scattering. It may be far off, and counts as no value. In our test in DFT, five real crystals with modes of up to 110i cm⁻¹ came out at 0.3 to 1.9 times their measured conductivities.", "Its harmonic spectrum, by frozen waves, leaves it unsettled whether any mode is imaginary. The lowest came out at 2i cm⁻¹ at q = (1/3, 1/3, 0)."]}, "run_times": {"this_property": ["Drawing of randomly displaced supercells: 1 s on 4 vCPUs (Intel Xeon).", "r²SCAN+rVV10 single point, 146 runs: from 3 s (30 atoms, 12 k-points) to 19 s (50 atoms, 9 k-points) on 16 vCPUs, summing to 17 min.", "r²SCAN DFPT permittivity and Born charges with their ground state (10 atoms, 90 k-points, further k-points of its own for the field's response): 13 s on 16 vCPUs (Intel Xeon).", "phono3py, harmonic phonons, after a fit of force constants to given forces (10 atoms, 945 q-points): 52 s on 16 vCPUs (AMD EPYC).", "phono3py, phonon Boltzmann transport by relaxation times with three-phonon scattering, after a fit of force constants to given forces (10 atoms, 945 q-points): 3.2 min on 16 vCPUs (AMD EPYC).", "Together these used 5.8 vCPU-hours."]}}